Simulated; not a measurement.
{"formula": "Cd4Al6PoO12", "space_group": "I-43m", "property": "effective masses", "method": {"name": "r²SCAN without spin–orbit coupling or phonons, as the bare bands' conductivity masses, averaged over each edge's carriers at 300 K", "program": "The DFT code and BoltzTraP2 26.3.1"}, "notes": ["The distance to the next band is the least at one k-point, among the states within 0.1 eV of the edge.", "Spin–orbit coupling on its heavy atoms can change the masses markedly.", "Coordinates of k are in the reciprocal axes of the conventional cell.", "The remaining notes are on the crystal's structure and ground state.", "Nearly all the compounds of Po from which the hull is built are copies of like elements' compounds, so a missing competing phase is likelier than usual.", "Without spin–orbit coupling, the gap in r²SCAN of a compound of Pb, Bi or Po can be far wider than the real one, as it is in PbTe and Bi₂Te₃.", "With spin–orbit coupling a gap in r²SCAN is usually too narrow, so it needn't be nearer the real one than the gap without."], "caution": "Some of these results are doubtful; see the notes after them.", "values": {"electron_mass_mₑ": 0.34, "electron_density_of_states_mass_mₑ": 0.33, "effective_density_of_conduction_states_at_300_K_per_cm3": 4.8e+18, "conduction_bottom_at": "Γ", "distance_to_the_next_conduction_band_eV": 2.58, "hole_mass_mₑ": 11, "hole_density_of_states_mass_mₑ": 27, "effective_density_of_valence_states_at_300_K_per_cm3": 3.5e+21, "valence_top_at": "near k = (0.5, 0.5, 0.22)", "distance_to_the_next_valence_band_eV": 0.0}, "structure": {"cell": {"a": 9.012}, "sites": [["Cd", "8c", 0.184, 0.184, 0.184], ["Al", "12d", 0.25, 0.5, 0], ["Po", "2a", 0, 0, 0], ["O", "24g", 0.1444, 0.1444, 0.423]], "relaxed_in": "r²SCAN", "starting_structure": "a guess, made by putting other elements into another crystal's structure, with its cell estimated from like compounds, by learned potentials and a fit to DFT's volumes"}, "ground_state": {"method": "r²SCAN", "program": "dft", "energy_above_hull_meV_per_atom": 0, "magnetic_order": "none"}, "notes_on_the_results": {"notes": ["HSE06 puts the valence top at N, so the holes' masses may differ from these."], "on_the_method": {"known_error": "We have no test on bands as narrow as its holes', whose masses depend strongly on the functional, and whose real carriers often hop as small polarons."}}, "run_times": {"this_property": ["r²SCAN single point with band energies, 3 runs (23 atoms, 3×3×3 k-mesh): from 6 s (bands at 1 k-point) to 26 s (bands at 16 k-points) on 4 vCPUs, summing to 50 s.", "r²SCAN single point with band energies, 4 runs (23 atoms, 3×3×3 k-mesh): from 14 s (bands at 82 k-points) to 99 s (bands at 320 k-points) on 16 vCPUs, summing to 3.0 min.", "BoltzTraP2, band interpolation and Boltzmann transport (23 atoms, 4 bands, 163 irreducible k-points): 6 s on 4 vCPUs (AMD EPYC).", "Together these used 52 vCPU-minutes."]}}